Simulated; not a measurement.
{"formula": "Li2SrOsCl8", "space_group": "P-1", "property": "magnetic ground state among collinear orders", "method": {"name": "r²SCAN+rVV10", "program": "dft", "known_error": "On insulators without a U in our tests, it told rightly whether a magnet has a net moment or is an antiferromagnet in 124 of 135, missed measured ordered moments by 0.4 μB on average, and gave an order to 9 of 22 that really have none. Its competing phases and elements may have used any of our builds. Put on one zero, their energies agreed within 0.13 meV per atom in nine of ten, but about one magnetic run in fifty ended in another state."}, "notes": ["The moments are spins alone, and a site's is that within a sphere whose radius is about 0.4 of its atom's shortest bond. That holds only a third to three quarters of a 4d or 5d ion's spin.", "A label such as Cl1 counts that element's sites, in the structure's order.", "The values with spin–orbit coupling rest on a further run, with no atom moved and the spins started along c. All the others leave it out.", "Without a U, the gap in r²SCAN+rVV10 of a compound with moments on an open d shell can be several times too narrow.", "The magnetic orders were compared without spin–orbit coupling, which is strong on Os, and can change which is lowest."], "caution": "Some of these results are doubtful; see the notes after them.", "values": {"magnetic_order": "antiferromagnetic", "kind_of_order_is_decided_in_this_method": true, "net_moment_μB_per_formula_unit": 0.0, "site_moments_μB": {"Os": [1.12, -1.12], "Cl1": [0.12, -0.12]}, "with_spin_orbit": {"sizes_of_spin_moments_μB": {"Os": 1.05}}, "without_it_on_the_same_k_points": {"sizes_of_spin_moments_μB": {"Os": 1.12}}, "list_of_orders": [{"order": "the ground state's order (spins opposed in all of the Os–Os pairs at 5.93 Å, all at 6.05 Å and all at 8.07 Å)", "energy_meV_per_magnetic_atom": -12.5}, {"order": "spins opposed in all of the Os–Os pairs at 5.93 Å, all at 6.05 Å and none at 8.07 Å", "energy_meV_per_magnetic_atom": -12.4}, {"order": "spins opposed in none of the Os–Os pairs at 5.93 Å, all at 6.05 Å and none at 8.07 Å", "energy_meV_per_magnetic_atom": -10.5}, {"order": "spins opposed in none of the Os–Os pairs at 5.93 Å, all at 6.05 Å and all at 8.07 Å", "energy_meV_per_magnetic_atom": -10.4}, {"order": "parallel spins", "energy_meV_per_magnetic_atom": 0}]}, "structure": {"cell": {"a": 5.933, "b": 6.049, "c": 8.069, "alpha": 86.1, "beta": 85.6, "gamma": 84.98}, "sites": [["Li", "2i", 0.4487, 0.467, 0.2164], ["Sr", "1a", 0, 0, 0], ["Os", "1b", 0, 0, 0.5], ["Cl", "2i", 0.2229, 0.2917, 0.4912], ["Cl", "2i", 0.2224, 0.8092, 0.7039], ["Cl", "2i", 0.2488, 0.8363, 0.2899], ["Cl", "2i", 0.2966, 0.3396, 0.9842]], "relaxed_in": "r²SCAN+rVV10", "starting_structure": "a calculated one from the Alexandria database"}, "ground_state": {"method": "r²SCAN+rVV10", "program": "dft", "energy_above_hull_meV_per_atom": 77}, "notes_on_the_results": {"notes": ["By their coarse meshes of k-points, the list's energies can be several meV off.", "Spins are opposed in all of the Os–Os pairs at 5.93 Å and in all at 6.05 Å. The spins form alternating (111) layers, 4.0 Å apart.", "This is the lowest state found from nine collinear starts. The list's distances and energies, per Os, are from rougher runs with fewer k-points, on the structure relaxed from parallel spins. With the full k-points, and relaxed only where that promised a gain, this state lies 12.5 meV per Os below parallel spins. Relaxing this order promised next to no gain, so its structure is the one to which the parallel start relaxed. The list leaves out further states, from −2.3 up.", "By the formula's charges, its Os has four 5d electrons, and in an octahedron spin–orbit coupling usually leaves such an ion with no moment (J = 0). So the real crystal may well have no moments on Os, and no order of them. In our tests K₂OsBr₆ and Ba₂YIrO₆ kept their moments even with the coupling, though both are really non-magnetic (Warzanowski et al., doi:10.1103/PhysRevB.108.125120, 2023; and Hammerath et al., arXiv:1707.06027, 2017)."]}}